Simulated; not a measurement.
{"material": "SnSe₂ on CdI₂", "family": "stacked monolayers of unlike semiconductors", "design": {"first": "CdI2", "second": "SnSe2"}, "what": "The band offsets of one monolayer on another. The barrier for an electron is the second sheet's conduction edge less the first's, and for a hole the first's valence edge less the second's. Where a sheet's two faces are of different elements, the one named last faces the other sheet. A polar sheet's free structure may be given either way up. No sheet's stability was tested. Structures are Cartesian, in Å.", "method": "Each free sheet is relaxed in r²SCAN+rVV10 within its structure type, after a rough relaxation in PBEsol. Its band edges against the vacuum are HSE06's, with r²SCAN's shift by spin–orbit coupling. A slightly strained common cell, relaxed in r²SCAN+rVV10, adds the dipole that joining makes. It stands for a twisted or incommensurate stack, on which the spacing and binding depend. The sheets' mixing of states and screening of each other are left out, as are excitons, and an alloy is one ordered cell. All is in VASP, without spin polarisation.", "check_against_measurements": {"summary": "No barrier for electrons was scored against a measurement in this family. Five between dichalcogenides of Mo, W or Pt were missed by 0.07 eV on average (Baranowski 2017, Li 2021, Catanzaro 2023, Zhao 2024, Zhang 2025). The one that was found for another sheet, from MoS₂ into BN, is converted from two measurements for holes that disagree (Xing 2020, Huberich 2026), and the calculation is 1.3 eV under their mean. The barrier for holes failed its check, mostly through doubtful measurements that it missed by up to 2.8 eV, as from WSe₂ into SnS₂ (Zribi 2019). It was 0.4 to 0.5 eV too small into BN from three dichalcogenides (Ulstrup 2019, Sushko 2020, Magorrian 2022), and 0.4 too large from MoSe₂ into PbI₂ (Xiao 2020). From WS₂ into GaS it is 0.97 eV, against 0.58 for stoichiometric GaS and 0.92 for a sulphur-poor film (Lu 2021). The least change below is a guess from those misses. No binding energy was checked.", "properties": {"barrier for electrons": {"bar": "unchecked", "least_change_taken_as_resolved": "0.6 eV"}}, "failed": {"barrier for holes": "an error in a change of 1.12 eV, against a bar of 0.35 and 1.07 for predicting no change, mostly through three doubtful measurements among nine"}}, "caution": "Some of these results are doubtful; see the notes after them.", "first": {"name": "CdI2", "formula": "CdI2", "structure_type": "octahedra, like CdI₂", "edges_against_the_facing_vacuum_eV": {"r2SCAN": {"valence": -6.634, "conduction": -3.728}, "HSE06": {"valence": -6.962, "conduction": -3.538}, "HSE06_with_spin_orbit_shift": {"valence": -6.631, "conduction": -3.515}}, "edges_in_this_cell's_zone": ["Γ", "M"], "gap_eV": 3.116, "least_direct_gap_eV": 3.469, "vacuum_rise_from_far_to_facing_side_eV": 0.0, "before_relaxing": {"symbols": ["I", "Cd", "I"], "cell": [[4.0469, 0.0, 0.0], [-2.02345, 3.504718, 0.0], [0.0, 0.0, 17.193598]], "positions": [[0.0, 2.336479, 7.0], [0.0, 0.0, 8.596799], [2.02345, 1.168239, 10.193598]]}, "relaxed": {"symbols": ["I", "Cd", "I"], "cell": [[4.252142, 0.0, 0.0], [-2.126071, 3.682463, 0.0], [0.0, 0.0, 17.452875]], "positions": [[-0.0, 2.454975, 7.0], [-0.0, 0.0, 8.726437], [2.126071, 1.227488, 10.452875]]}}, "second": {"name": "SnSe2", "formula": "SnSe2", "structure_type": "octahedra, like CdI₂", "edges_against_the_facing_vacuum_eV": {"r2SCAN": {"valence": -6.34, "conduction": -5.214}, "HSE06": {"valence": -6.574, "conduction": -5.08}, "HSE06_with_spin_orbit_shift": {"valence": -6.52, "conduction": -5.068}}, "edges_in_this_cell's_zone": ["Γ", "M"], "gap_eV": 1.452, "least_direct_gap_eV": 1.83, "vacuum_rise_from_far_to_facing_side_eV": -0.0, "before_relaxing": {"symbols": ["Se", "Sn", "Se"], "cell": [[3.7037, 0.0, 0.0], [-1.85185, 3.207498, 0.0], [0.0, 0.0, 16.922763]], "positions": [[-0.0, 2.138332, 7.0], [0.0, 0.0, 8.461381], [1.85185, 1.069166, 9.922763]]}, "relaxed": {"symbols": ["Se", "Sn", "Se"], "cell": [[3.819432, 0.0, 0.0], [-1.909716, 3.307725, 0.0], [0.0, 0.0, 17.158352]], "positions": [[-0.0, 2.20515, 7.0], [-0.0, 0.0, 8.579176], [1.909716, 1.102575, 10.158352]]}}, "alignment": "type I, with both carriers lowest in SnSe₂", "barriers_from_first_into_second_eV": {"electron": -1.486, "hole": -0.178}, "stack": {"principal_strains": [[0.0093, 0.0093], [-0.009, -0.009]], "spacing_A": 3.689, "rigid_binding_meV_per_A2": 10.6, "rise_of_second_sheet_by_the_dipole_eV": 0.067, "before_relaxing": {"symbols": ["I", "Cd", "I", "I", "Cd", "I", "I", "Cd", "I", "I", "Cd", "I", "I", "Cd", "I", "I", "Cd", "I", "I", "Cd", "I", "Se", "Sn", "Se", "Se", "Sn", "Se", "Se", "Sn", "Se", "Se", "Sn", "Se", "Se", "Sn", "Se", "Se", "Sn", "Se", "Se", "Sn", "Se", "Se", "Sn", "Se", "Se", "Sn", "Se"], "cell": [[11.35468, 0.0, 0.0], [-5.67734, 9.833442, 0.0], [0.0, 0.0, 24.085227]], "positions": [[4.866292, 0.936518, 7.0], [7.299437, 1.404777, 8.726437], [5.67734, 3.277814, 10.452875], [4.055243, 5.15085, 7.0], [6.488389, 5.619109, 8.726437], [4.866291, 7.492146, 10.452875], [0.811049, 2.341296, 7.0], [3.244194, 2.809555, 8.726437], [1.622097, 4.682591, 10.452875], [3.244195, 9.365182, 7.0], [0.0, 0.0, 8.726437], [9.732583, 1.873036, 10.452875], [0.0, 6.555628, 7.0], [2.433146, 7.023887, 8.726437], [0.811048, 8.896923, 10.452875], [8.110486, 3.746073, 7.0], [-0.811048, 4.214332, 8.726437], [-2.433146, 6.087368, 10.452875], [-4.055242, 7.960405, 7.0], [-1.622097, 8.428664, 8.726437], [2.433145, 0.468259, 10.452875], [-1.582447, 5.633023, 17.085227], [-3.474893, 6.725628, 15.506051], [7.879787, 4.540418, 13.926875], [2.202447, 5.633023, 17.085227], [0.31, 6.725628, 15.506051], [0.31, 4.540418, 13.926875], [5.98734, 5.633023, 17.085227], [4.094893, 6.725628, 15.506051], [4.094893, 4.540418, 13.926875], [0.31, 2.355209, 17.085227], [-1.582447, 3.447814, 15.506051], [9.772233, 1.262605, 13.926875], [4.094893, 2.355209, 17.085227], [2.202447, 3.447814, 15.506051], [2.202447, 1.262605, 13.926875], [7.879787, 2.355209, 17.085227], [5.98734, 3.447814, 15.506051], [5.98734, 1.262605, 13.926875], [-3.474893, 8.910837, 17.085227], [0.31, 0.17, 15.506051], [5.98734, 7.818232, 13.926875], [0.31, 8.910837, 17.085227], [4.094893, 0.17, 15.506051], [-1.582447, 7.818232, 13.926875], [4.094894, 8.910837, 17.085227], [7.879787, 0.17, 15.506051], [2.202447, 7.818232, 13.926875]]}, "relaxed": {"symbols": ["I", "Cd", "I", "I", "Cd", "I", "I", "Cd", "I", "I", "Cd", "I", "I", "Cd", "I", "I", "Cd", "I", "I", "Cd", "I", "Se", "Sn", "Se", "Se", "Sn", "Se", "Se", "Sn", "Se", "Se", "Sn", "Se", "Se", "Sn", "Se", "Se", "Sn", "Se", "Se", "Sn", "Se", "Se", "Sn", "Se", "Se", "Sn", "Se"], "cell": [[11.35468, 0.0, 0.0], [-5.67734, 9.833442, 0.0], [0.0, 0.0, 24.296865]], "positions": [[4.867166, 0.937719, 7.001827], [7.296616, 1.406035, 8.710696], [5.680085, 3.278753, 10.432125], [4.056688, 5.149994, 7.0], [6.487985, 5.617411, 8.711229], [4.852631, 7.489454, 10.417943], [0.813175, 2.34212, 7.000712], [3.246533, 2.811002, 8.710314], [1.633915, 4.682772, 10.421991], [3.243019, 9.365661, 7.001591], [0.000246, -0.001435, 8.703881], [9.733374, 1.886105, 10.401435], [0.000495, 6.555186, 7.004164], [2.433624, 7.025554, 8.712229], [0.80656, 8.899886, 10.430623], [8.108986, 3.747941, 7.000095], [-0.810159, 4.215618, 8.710035], [-2.432164, 6.08775, 10.429416], [-4.056408, 7.957314, 7.000942], [-1.621995, 8.42637, 8.712339], [2.43585, 0.453625, 10.407695], [-1.584983, 5.637875, 17.290434], [-3.473548, 6.725588, 15.697923], [7.877038, 4.535072, 14.103335], [2.199986, 5.631394, 17.289378], [0.309639, 6.725686, 15.697045], [0.294303, 4.538701, 14.110124], [5.985839, 5.632327, 17.287135], [4.09461, 6.724898, 15.697633], [4.09137, 4.544493, 14.101876], [0.308844, 2.357858, 17.296865], [-1.583617, 3.448454, 15.704087], [9.773169, 1.249817, 14.123987], [4.099374, 2.355182, 17.289701], [2.201968, 3.44925, 15.702947], [2.198675, 1.27594, 14.120284], [7.878808, 2.356942, 17.290737], [5.987013, 3.447194, 15.694116], [5.988532, 1.259727, 14.10248], [-3.471363, 8.911382, 17.293742], [0.310687, 0.169281, 15.711487], [6.00154, 7.823692, 14.113376], [0.311522, 8.909332, 17.28986], [4.096128, 0.169429, 15.699655], [-1.579652, 7.826227, 14.101482], [4.092685, 8.905994, 17.294853], [7.87844, 0.167816, 15.702235], [2.208256, 7.811327, 14.103468]]}}, "notes_on_the_results": {"warnings": ["One barrier is too near zero for this method to settle the type of alignment."]}, "run_times": ["r²SCAN+rVV10 relaxation of a free sheet in VASP, on 8×8 k-points, 2 runs (3 atoms): 211 to 350 s each on 16 vCPUs (AMD EPYC).", "r²SCAN and HSE06 bands of a free sheet in VASP, on 12×12 k-points, 2 runs (3 atoms): 135 to 139 s each on 16 vCPUs (AMD EPYC, Intel Xeon).", "r²SCAN bands of a free sheet with spin–orbit coupling in VASP, on 24×24 k-points, 2 runs (3 atoms): 206 to 272 s each on 16 vCPUs (AMD EPYC).", "r²SCAN+rVV10 search for the stack's spacing in VASP, on 2×2 k-points (48 atoms): 4,154 s on 60 vCPUs (AMD EPYC).", "r²SCAN+rVV10 relaxation of the stack in VASP, on 2×2 k-points (48 atoms): 2,930 s on 60 vCPUs (AMD EPYC).", "r²SCAN+rVV10 energy and dipole of the stack in VASP, on 2×2 k-points (48 atoms): 409 s on 60 vCPUs (Intel Xeon).", "r²SCAN+rVV10 energy and dipole of the stack's lower sheet in VASP, on 2×2 k-points (21 atoms): 306 s on 60 vCPUs (AMD EPYC).", "r²SCAN+rVV10 energy and dipole of the stack's upper sheet in VASP, on 2×2 k-points (27 atoms): 779 s on 60 vCPUs (AMD EPYC)."]}